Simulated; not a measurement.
{"series": "The ions of M(acac)(CO), in the gas", "what_changes": "the central atom, M", "about": "These values are gathered from the members' own records, and the series may have further members that aren't given here. A pair of members is compared in the methods that have both. The methods disagree on it if two put it in opposite orders, each by more than any stated margin, and it's otherwise too close to tell if one is within that margin. Signs are counted likewise. A percentage is null where the mean size is within the margin. Agreement between methods doesn't show that they're right.", "quantities": [{"quantity": "the vertical ionisation energy, in eV", "methods_and_checks": ["Single points in PySCF, in a triple-zeta basis with diffuse functions (quadruple zeta for CCSD(T)), on ωB97X-D3(BJ) structures, with a shared spin–orbit shift and, unless the value is vertical, zero-point energy. A member may never have been made. The check that follows covers only the members that are marked as within it. On 24 measured vertical ionisation energies of transition metals' compounds (d⁰ and d¹⁰ halides and oxides, metallocenes and two carbonyls), ωB97M-V is off by a mean of 0.22 eV (2.3%), which passes the limit of 5% that was set beforehand, as do its trends."], "members": [{"member": "Ru(acac)(CO)", "ωB97M-V": 7.53, "PBE0-D3(BJ)": 7.44, "r²SCAN-D4": 7.41, "B2GP-PLYP-D3(BJ)": 7.64}, {"member": "Co(acac)(CO)", "ωB97M-V": 7.61, "PBE0-D3(BJ)": 7.61, "r²SCAN-D4": 7.76, "B2GP-PLYP-D3(BJ)": 8.16}, {"member": "Rh(acac)(CO)", "ωB97M-V": 7.68, "PBE0-D3(BJ)": 7.58, "r²SCAN-D4": 7.53, "B2GP-PLYP-D3(BJ)": 7.82}, {"member": "Ir(acac)(CO)", "ωB97M-V": 7.51, "PBE0-D3(BJ)": 7.52, "r²SCAN-D4": 7.55, "B2GP-PLYP-D3(BJ)": 7.75}, {"member": "Cu(acac)(CO)", "note": "In r²SCAN-D4, Cu(acac)(CO)⁺ at the neutral's structure slid away from the electronic state that it started in.", "ωB97M-V": 8.27, "PBE0-D3(BJ)": 8.26, "r²SCAN-D4": 8.0, "B2GP-PLYP-D3(BJ)": 8.44}], "agreement": {"margin": 0.05, "all methods": {"on_each_member's_sign": {"agree": 5, "disagree": 0}, "on_each_pair's_order": {"agree": 7, "disagree": 1, "too_close_to_tell": 2}}, "PBE0-D3(BJ) against ωB97M-V": {"on_each_member's_sign": {"agree": 5, "disagree": 0}, "on_each_pair's_order": {"agree": 8, "disagree": 0, "too_close_to_tell": 2}, "mean_difference": -0.038, "mean_absolute_difference_as_percent_of_the_mean_size": 0.5, "mean_absolute_difference_in_changes_between_members_as_percent_of_their_mean_size": 18.6}, "r²SCAN-D4 against ωB97M-V": {"on_each_member's_sign": {"agree": 5, "disagree": 0}, "on_each_pair's_order": {"agree": 7, "disagree": 1, "too_close_to_tell": 2}, "mean_difference": -0.07, "mean_absolute_difference_as_percent_of_the_mean_size": 1.9, "mean_absolute_difference_in_changes_between_members_as_percent_of_their_mean_size": 61.7}, "B2GP-PLYP-D3(BJ) against ωB97M-V": {"on_each_member's_sign": {"agree": 5, "disagree": 0}, "on_each_pair's_order": {"agree": 8, "disagree": 1, "too_close_to_tell": 1}, "mean_difference": 0.242, "mean_absolute_difference_as_percent_of_the_mean_size": 3.1, "mean_absolute_difference_in_changes_between_members_as_percent_of_their_mean_size": 58.7}}}, {"quantity": "the adiabatic ionisation energy, in eV", "methods_and_checks": ["Single points in PySCF, in a triple-zeta basis with diffuse functions (quadruple zeta for CCSD(T)), on ωB97X-D3(BJ) structures, with a shared spin–orbit shift and, unless the value is vertical, zero-point energy. A member may never have been made. Each ion has the lowest form that any start reached. Other isomers weren't searched for, and may lie lower. The check that follows covers only the members that are marked as within it. On 23 measured adiabatic ionisation energies of transition metals' compounds (small oxides, carbonyls, Cp compounds and three monofluorides), ωB97M-V is off by a mean of 0.22 eV (2.9%), which passes the limit of 5% that was set beforehand, as do its trends."], "members": [{"member": "Ru(acac)(CO)", "ωB97M-V": 7.11, "PBE0-D3(BJ)": 7.12, "r²SCAN-D4": 7.08, "B2GP-PLYP-D3(BJ)": 7.22}, {"member": "Co(acac)(CO)", "ωB97M-V": 6.95, "PBE0-D3(BJ)": 7.03, "r²SCAN-D4": 7.34, "B2GP-PLYP-D3(BJ)": 7.51}, {"member": "Rh(acac)(CO)", "ωB97M-V": 7.45, "PBE0-D3(BJ)": 7.45, "r²SCAN-D4": 7.48, "B2GP-PLYP-D3(BJ)": 7.68}, {"member": "Ir(acac)(CO)", "ωB97M-V": 7.34, "PBE0-D3(BJ)": 7.41, "r²SCAN-D4": 7.49, "B2GP-PLYP-D3(BJ)": 7.64}, {"member": "Cu(acac)(CO)", "note": "In r²SCAN-D4 the adiabatic ionisation energy is above the vertical one, by up to 0.11 eV in electronic energy, which a method's own lowest structures and states couldn't give. These are single points on ωB97X-D3(BJ)'s, so at least one of the two values is poor there.", "ωB97M-V": 7.86, "PBE0-D3(BJ)": 7.91, "r²SCAN-D4": 8.05, "B2GP-PLYP-D3(BJ)": 8.07}], "agreement": {"margin": 0.05, "all methods": {"on_each_member's_sign": {"agree": 5, "disagree": 0}, "on_each_pair's_order": {"agree": 8, "disagree": 1, "too_close_to_tell": 1}}, "PBE0-D3(BJ) against ωB97M-V": {"on_each_member's_sign": {"agree": 5, "disagree": 0}, "on_each_pair's_order": {"agree": 9, "disagree": 0, "too_close_to_tell": 1}, "mean_difference": 0.042, "mean_absolute_difference_as_percent_of_the_mean_size": 0.6, "mean_absolute_difference_in_changes_between_members_as_percent_of_their_mean_size": 10.2}, "r²SCAN-D4 against ωB97M-V": {"on_each_member's_sign": {"agree": 5, "disagree": 0}, "on_each_pair's_order": {"agree": 8, "disagree": 1, "too_close_to_tell": 1}, "mean_difference": 0.146, "mean_absolute_difference_as_percent_of_the_mean_size": 2.2, "mean_absolute_difference_in_changes_between_members_as_percent_of_their_mean_size": 46.3}, "B2GP-PLYP-D3(BJ) against ωB97M-V": {"on_each_member's_sign": {"agree": 5, "disagree": 0}, "on_each_pair's_order": {"agree": 8, "disagree": 1, "too_close_to_tell": 1}, "mean_difference": 0.282, "mean_absolute_difference_as_percent_of_the_mean_size": 3.8, "mean_absolute_difference_in_changes_between_members_as_percent_of_their_mean_size": 45.8}}}, {"quantity": "the adiabatic electron affinity, in eV", "methods_and_checks": ["Single points in PySCF, in a triple-zeta basis with diffuse functions (quadruple zeta for CCSD(T)), on ωB97X-D3(BJ) structures, with a shared spin–orbit shift and, unless the value is vertical, zero-point energy. A member may never have been made. Each ion has the lowest form that any start reached. Other isomers weren't searched for, and may lie lower. The check that follows covers only the members that are marked as within it. On 36 measured adiabatic electron affinities of transition metals' compounds (mostly oxides and carbonyls, with only two halides), ωB97M-V is off by a mean of 0.20 eV (9.8%), which passes the limit of 12% that was set beforehand, as do its trends."], "members": [{"member": "Ru(acac)(CO)", "note": "The singlet of Ru(acac)(CO)⁻ lies too close to its triplet to be sure of its spin.", "ωB97M-V": 1.11, "PBE0-D3(BJ)": 1.18, "r²SCAN-D4": 1.3, "B2GP-PLYP-D3(BJ)": 1.43}, {"member": "Co(acac)(CO)", "note": "The double hybrid lies 0.76 eV outside the other functionals' range for this value. Either side may be wrong, as where one determinant describes a species badly. In ωB97M-V, Co(acac)(CO)⁻ is a mixture of spins (⟨S²⟩ is 1.01, against 0.75 for a pure doublet), and no energy is corrected for that.", "ωB97M-V": 0.58, "PBE0-D3(BJ)": 0.62, "r²SCAN-D4": 0.94, "B2GP-PLYP-D3(BJ)": -0.18}, {"member": "Rh(acac)(CO)", "ωB97M-V": 1.44, "PBE0-D3(BJ)": 1.5, "r²SCAN-D4": 1.6, "B2GP-PLYP-D3(BJ)": 1.78}, {"member": "Ir(acac)(CO)", "ωB97M-V": 1.57, "PBE0-D3(BJ)": 1.58, "r²SCAN-D4": 1.68, "B2GP-PLYP-D3(BJ)": 1.75}, {"member": "Cu(acac)(CO)", "note": "In ωB97M-V the anion lies above the neutral and a free electron, so it's at best metastable.", "ωB97M-V": -0.04, "PBE0-D3(BJ)": 0.07, "r²SCAN-D4": 0.07, "B2GP-PLYP-D3(BJ)": -0.24}], "agreement": {"margin": 0.05, "all methods": {"on_each_member's_sign": {"agree": 3, "disagree": 2}, "on_each_pair's_order": {"agree": 9, "disagree": 0, "too_close_to_tell": 1}}, "PBE0-D3(BJ) against ωB97M-V": {"on_each_member's_sign": {"agree": 4, "disagree": 0, "too_close_to_tell": 1}, "on_each_pair's_order": {"agree": 10, "disagree": 0}, "mean_difference": 0.058, "mean_absolute_difference_as_percent_of_the_mean_size": 6.1, "mean_absolute_difference_in_changes_between_members_as_percent_of_their_mean_size": 5.6}, "r²SCAN-D4 against ωB97M-V": {"on_each_member's_sign": {"agree": 4, "disagree": 0, "too_close_to_tell": 1}, "on_each_pair's_order": {"agree": 10, "disagree": 0}, "mean_difference": 0.186, "mean_absolute_difference_as_percent_of_the_mean_size": 19.6, "mean_absolute_difference_in_changes_between_members_as_percent_of_their_mean_size": 14.2}, "B2GP-PLYP-D3(BJ) against ωB97M-V": {"on_each_member's_sign": {"agree": 3, "disagree": 1, "too_close_to_tell": 1}, "on_each_pair's_order": {"agree": 9, "disagree": 0, "too_close_to_tell": 1}, "mean_difference": -0.024, "mean_absolute_difference_as_percent_of_the_mean_size": 38.0, "mean_absolute_difference_in_changes_between_members_as_percent_of_their_mean_size": 66.7}}}, {"quantity": "the peak of the total cross section for ionisation by electrons, in Å²", "methods_and_checks": ["The binary-encounter-Bethe (BEB) model, on PySCF's Hartree–Fock orbitals with its threshold moved to DFT's ionisation energy, or on G₀W₀'s levels from ωB97X-D3(BJ). Both have core potentials beyond Ne. On 1 measured peak cross section of a transition metal's compound, BEB on Hartree–Fock's levels is off by 0.30 Å² (2.0%), but that is too few to judge."], "members": [{"member": "Ru(acac)(CO)", "BEB on Hartree–Fock's levels": 22.2, "BEB on G₀W₀'s levels": 26.2}, {"member": "Co(acac)(CO)", "BEB on Hartree–Fock's levels": 18.9, "BEB on G₀W₀'s levels": 23.0}, {"member": "Rh(acac)(CO)", "BEB on Hartree–Fock's levels": 22.0, "BEB on G₀W₀'s levels": 26.2}, {"member": "Ir(acac)(CO)", "BEB on Hartree–Fock's levels": 22.5, "BEB on G₀W₀'s levels": 26.7}, {"member": "Cu(acac)(CO)", "BEB on Hartree–Fock's levels": 18.3, "BEB on G₀W₀'s levels": 22.2}], "agreement": {"BEB on G₀W₀'s levels against BEB on Hartree–Fock's levels": {"on_each_member's_sign": {"agree": 5, "disagree": 0}, "on_each_pair's_order": {"agree": 9, "disagree": 0, "too_close_to_tell": 1}, "mean_difference": 4.08, "mean_absolute_difference_as_percent_of_the_mean_size": 19.6, "mean_absolute_difference_in_changes_between_members_as_percent_of_their_mean_size": 6.8}}}, {"quantity": "the mean static electronic polarisability, in Å³", "methods_and_checks": ["ωB97M-V without its VV10 term, in PySCF, with all electrons in x2c-TZVPPall and diffuse functions. The polarisability is the electronic part alone, from the dipole in small static fields. The check that follows covers only the members that are marked as within it. On 16 measured polarisabilities (of hydrides, halides, three metallocenes and OsO4), ωB97M-V is off by a mean of 0.31 Å³ (3.6%), which passes the limit of 6% that was set beforehand, as do its trends."], "members": [{"member": "Ru(acac)(CO)", "ωB97M-V": 18.6}, {"member": "Co(acac)(CO)", "ωB97M-V": 17.1}, {"member": "Rh(acac)(CO)", "ωB97M-V": 18.2}, {"member": "Ir(acac)(CO)", "ωB97M-V": 19.0}, {"member": "Cu(acac)(CO)", "ωB97M-V": 16.3}]}]}